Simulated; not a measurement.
{"material": "amorphous InGaZnO₄", "defect": "In vacancy", "method": "These results are calculated by density functional theory, in the hybrid HSE06 unless a key names another functional. The film is modelled by 6 periodic cells, with no surface, which were chosen from 8 for a low energy and a wide gap. First the learned potential PET-MAD-S 1.6 quenched them from the melt at about 60 K/ps, with springs to keep hot anions from pairing. r²SCAN then aged each by keeping whichever of over 100 local disturbances lowered it, and r²SCAN+rVV10 relaxed it to zero stress. Plain r²SCAN then relaxed its atoms once more. Each site is a random In atom of a cell. The film only relaxes about the defect, and isn't melted or annealed with it. The search can move the defect by a bond or more, and to another place at each charge. Our plane-wave PAW DFT code relaxed each charge at fixed volume and spin, first in r²SCAN (500 eV) from distorted starts and from the neighbouring charges' structures, and then in HSE06 (450 eV) from the best of those, at the k-point (¼, ¼, ¼), with Γ too for the band edges. Spin–orbit coupling and zero-point motion are left out. Charged cells have Kumagai and Oba's correction, and vertical levels that of Gake et al., both in our own code, with the film's dielectric constants from perturbation theory in r²SCAN, at Γ in one to three of its cells.", "known_error": "In our tests, mostly on vacancies, H and main-group guests in oxides and nitrides, a site's thermodynamic level in HSE06 moved by 0.05 eV in VASP at the same structures (root mean square), by 0.2 in a cell four times as large, and by 0.2 with 60% more starts, which moved a mean of six sites by 0.1. Most hardly moved, and a few by 1 eV or more. Those starts moved HSE06's vertical levels by 0.4 eV, and formation energies in both HSE06 and r²SCAN by 0.2, apart from two sites in Si₃N₄. Where we compared them, HSE06's gaps of such cells lay from about 1.5 eV under measured ones (SiO₂ and AlN) to about 1 over (Nb₂O₅), so whether a level near an edge is in a real film's gap isn't settled.", "check_against_measurements": "In HSE06, eleven vertical levels in amorphous oxides were 0.9 eV from measured absorption, photoemission and detrapping energies (root mean square), which misses our bar of 0.6, though an absorption also has the attraction that these leave out. The error in a change was 1.2 eV, against 2.1 for predicting none. HSE06's thermodynamic levels in two silicate glasses failed against redox potentials in melts: under 80% of pairs were in order, and changes were worse than predicting none. A melt compensates each charge and these cells don't, and the errors follow the defect's charge, by about 1 eV for each unit.", "definitions": "A level is the Fermi level at which two relaxed charges are equal in energy, whatever barrier lies between them. A vertical level keeps the atoms of its first charge, and has no attraction between electron and hole. Each method's edges are its own highest filled and lowest empty levels of the same cell with nothing added. They can be tail states, and they and the film's own traps can lie on the miscoordinated atoms that a fast quench leaves. U is the level at which a charge gains an electron less that at which it loses one. It is given only at sites where every carrier is on or beside the defect, so its mean needn't be the difference of the mean levels. A carrier counts as spread if under about half of it lies in a sphere of 15 atoms' volume. So small a cell can't hold a shallow, hydrogen-like state. A state with no unpaired electron is spin-restricted. Each method has its own state of each charge, which is the lowest that it found, except that one with a spread carrier has to be 0.7 eV lower to count, and one with a carrier trapped elsewhere 0.5 eV. Charges that weren't tried can be lower, as the film itself can trap further carriers. A bond is any contact within 0.45 Å of the covalent radii's sum that no third atom bridges at over 80°. Formation energies have the Fermi level at the method's own valence edge, and exchange atoms with tetragonal In. They leave out what the glass itself gained, where undoing the defect shows a gain.", "charges_tried": ["−1", "−2", "−3"], "sites": 6, "levels": [{"charges": "−1/−2", "above_valence_edge_in_hse06_ev": {"mean": 2.37, "standard_deviation": 0.27, "sites": 6}, "below_conduction_edge_in_hse06_ev": {"mean": 0.32, "standard_deviation": 0.28, "sites": 6}, "above_valence_edge_by_site_in_hse06_ev": [2.06, 2.49, 2.29, 2.27, 2.26, 2.84], "above_valence_edge_in_r2scan_ev": {"mean": 1.13, "standard_deviation": 0.17, "sites": 6}, "notes_on_hse06": ["At 1 of the 6 sites it lies above the conduction edge, so charge −2 is at best metastable."]}, {"charges": "−2/−3", "above_valence_edge_in_hse06_ev": {"mean": 1.55, "standard_deviation": 0.15, "sites": 6}, "below_conduction_edge_in_hse06_ev": {"mean": 1.14, "standard_deviation": 0.19, "sites": 6}, "above_valence_edge_by_site_in_hse06_ev": [1.54, 1.76, 1.34, 1.66, 1.51, 1.49], "above_valence_edge_in_r2scan_ev": {"mean": 0.8, "standard_deviation": 0.15, "sites": 6}}, {"charges": "−1/−3", "above_valence_edge_in_hse06_ev": {"mean": 1.96, "standard_deviation": 0.16, "sites": 6}, "below_conduction_edge_in_hse06_ev": {"mean": 0.73, "standard_deviation": 0.19, "sites": 6}, "above_valence_edge_by_site_in_hse06_ev": [1.8, 2.13, 1.81, 1.96, 1.89, 2.16], "above_valence_edge_in_r2scan_ev": {"mean": 0.97, "standard_deviation": 0.12, "sites": 6}}], "vertical_levels": [{"from_charge": "−2", "to_charge": "−3", "above_valence_edge_in_hse06_ev": {"mean": 3.2, "standard_deviation": 0.18, "sites": 6}, "below_conduction_edge_in_hse06_ev": {"mean": -0.51, "standard_deviation": 0.24, "sites": 6}, "above_valence_edge_by_site_in_hse06_ev": [3.45, 3.16, 3.11, 2.99, 3.39, 3.13], "notes_on_hse06": ["At all 6 sites it lies within the conduction band."]}, {"from_charge": "−3", "to_charge": "−2", "above_valence_edge_in_hse06_ev": {"mean": 0.74, "standard_deviation": 0.06, "sites": 2}, "below_conduction_edge_in_hse06_ev": {"mean": 1.96, "standard_deviation": 0.18, "sites": 2}, "above_valence_edge_by_site_in_hse06_ev": [null, 0.78, null, 0.7, null, null], "notes_on_hse06": ["At 4 of the 6 sites there is no value, as a carrier lay away from the defect, the orbital nearest the gap wasn't the defect's, the changed state wasn't found on it, or a calculation failed. The mean leaves such sites out."]}], "u_by_charge_in_hse06_ev": {"−2": {"mean": -0.82, "standard_deviation": 0.3, "sites": 6}}, "states_in_hse06": [{"charge": "−1", "sites_by_where_its_carriers_lie": {"on or beside the defect": 6}, "sites_where_it_is_the_lowest_of_the_charges_tried_somewhere_in_the_gap": 6, "sites_by_unpaired_electrons": {"0": 6}, "sites_with_a_new_bond_between_anions": {"O–O": 6}, "formation_energy_in_r2scan_ev": {"mean": 7.07, "standard_deviation": 0.55, "sites": 6}}, {"charge": "−2", "sites_by_where_its_carriers_lie": {"on or beside the defect": 6}, "sites_where_it_is_the_lowest_of_the_charges_tried_somewhere_in_the_gap": 0, "sites_by_unpaired_electrons": {"1": 6}, "sites_by_element_with_most_spin": {"O": 6}, "formation_energy_in_r2scan_ev": {"mean": 8.2, "standard_deviation": 0.51, "sites": 6}}, {"charge": "−3", "sites_where_it_is_the_lowest_of_the_charges_tried_somewhere_in_the_gap": 6, "sites_by_unpaired_electrons": {"0": 6}, "formation_energy_in_r2scan_ev": {"mean": 9.0, "standard_deviation": 0.37, "sites": 6}}], "film": {"cells": 6, "atoms_in_a_cell": {"Ga": 15, "In": 15, "O": 60, "Zn": 15}, "atoms_of_all_its_cells_by_number_of_bonds_in_r2scan": {"Ga": {"4": 48, "5": 37, "6": 5}, "In": {"5": 43, "6": 47}, "O": {"2": 1, "3": 147, "4": 210, "5": 2}, "Zn": {"3": 1, "4": 60, "5": 28, "6": 1}}, "density_in_r2scan_rvv10_g_per_cm3": 6.09, "static_dielectric_constant_in_r2scan": 12.78, "electronic_dielectric_constant_in_r2scan": 4.14, "gap_in_hse06_ev": 2.69, "gap_in_r2scan_ev": 1.5, "cells_found_to_trap_one_hole_stably_with_nothing_added_in_hse06": "6 of 6", "level_of_that_hole_above_valence_edge_in_hse06_ev": {"mean": 0.62, "standard_deviation": 0.11, "sites": 6}, "cells_found_to_trap_one_electron_stably_with_nothing_added_in_hse06": "0 of 6"}, "run_times": ["a batch of r²SCAN relaxations in our DFT code, 101 runs (104 to 105 atoms): 16 to 1,565 s each on 16 vCPUs (AMD EPYC).", "a batch of r²SCAN single points in our DFT code, 6 runs (105 atoms): 10 to 14 s each on 16 vCPUs (AMD EPYC).", "a batch of HSE06 relaxations in our DFT code, 44 runs (104 to 105 atoms): 92 to 2,401 s each on 16 vCPUs (AMD EPYC).", "a batch of HSE06 single points in our DFT code, 12 runs (104 to 105 atoms): 35 to 778 s each on 16 vCPUs (AMD EPYC)."]}